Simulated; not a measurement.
{"formula": "ScSb", "space_group": "P6_3/mmc", "property": "relaxed structure and formation energy", "method": {"name": "r²SCAN+rVV10", "program": "dft"}, "notes": ["A learned potential took the relaxation's first steps, and DFT finished it. No distortion of lower symmetry was looked for, except any that an order of spins or orbitals brings, so the crystal may be unstable against one.", "The values with spin–orbit coupling rest on a further run, with no atom moved. All the others leave it out.", "The hull is built from a list of measured and predicted phases of these elements, in the same method. Most of those were relaxed by a learned potential and then loosely by DFT, which in a few left the potential's cell as it was.", "In our tests the cohesive energies of 22 transition metals missed by 0.4 eV per atom on average, and a compound carries its elements' errors in proportion.", "The states at the Fermi level are averaged over about 0.1 eV.", "The formation energy is relative to hcp Sc (ferromagnetic in r²SCAN+rVV10, unlike the real metal; the moments lower that metal by about 40 meV per Sc atom) and rhombohedral Sb."], "structure": {"cell": {"a": 4.135, "c": 6.937}, "sites": [["Sc", "2a", 0, 0, 0], ["Sb", "2c", "1/3", "2/3", 0.25]], "relaxed_in": "r²SCAN+rVV10", "before_relaxation": {"source": "a calculated one from the Open Quantum Materials Database", "space_group": "P6_3/mmc", "cell": {"a": 4.141, "c": 6.94}, "sites": [["Sc", "2a", 0, 0, 0], ["Sb", "2c", "1/3", "2/3", 0.25]]}}, "values": {"formation_energy_eV_per_atom": -1.124, "energy_above_hull_meV_per_atom": 6, "cohesive_energy_eV_per_atom": 4.63, "band_gap_eV": 0.0, "states_at_fermi_level_per_eV_per_atom": 0.17, "unenhanced_sommerfeld_coefficient_mJ_per_K2_per_mol_of_atoms": 0.41, "density_g_per_cm3": 5.39, "volume_Å3_per_atom": 25.68, "magnetic_order": "none", "formation_energy_with_spin_orbit_eV_per_atom": -1.125, "band_gap_with_spin_orbit_eV": 0.0, "states_at_fermi_level_with_spin_orbit_per_eV_per_atom": 0.17, "dimensions_of_bonding": 3, "is_polar": false, "nearest_neighbours_Å": {"Sc–Sb": 2.95}, "neighbours": {"Sc": "6 Sb at 2.95 Å and 2 Sc at 3.47 Å", "Sb": "6 Sc at 2.95 Å [trigonal prism]"}, "lowest_mixture_of_other_formulas": [{"formula": "Sc4Sb3", "space_group": "I-43d", "share_of_atoms": 0.7, "formation_energy_eV_per_atom": -1.038, "structure_is_by_analogy": true}, {"formula": "ScSb2", "space_group": "Pnma", "share_of_atoms": 0.3, "formation_energy_eV_per_atom": -0.685, "structure_is_from": "Alexandria"}], "energy_above_that_mixture_meV_per_atom": -192}, "measured": ["Measured on ScSb (Fm-3m): cohesive energy 774 kJ/mol (heats of formation).", "Measured on ScSb (Fm-3m): formation enthalpy -224 kJ/mol (298 K, direct synthesis calorimetry).", "Measured on ScSb (Fm-3m): formation enthalpy -224 kJ/mol, or -1.161 eV/atom (298 K, direct synthesis calorimetry).", "Measured on ScSb (Fm-3m): volume 25.14 Å³/atom (diffraction)."], "notes_on_the_results": {"notes": ["The crystal lies 6 meV per atom above another structure of this formula, a measured one (COD 1527139) in space group Fm-3m. That structure has a formation energy of −1.130 eV per atom and 25.2 Å³ per atom, and is listed with 2 atoms in its primitive cell. On its own mesh of k-points, that structure's gap is zero in r²SCAN+rVV10.", "No lower state came from starting with parallel spins.", "Its electrons could fill whole bands, but these overlap the next by at least 1.25 eV."], "on_the_method": {"known_error": "On compounds with a large volume per atom in our tests, it missed measured formation enthalpies by 0.06 eV per atom and volumes by 1.7% on average. Its competing phases and elements may have used any of our builds. Put on one zero, their energies agreed within 0.13 meV per atom in nine of ten, but about one magnetic run in fifty ended in another state."}}, "run_times": {"relaxation_and_ground_state": ["The learned potential PET-MAD, first guess at the structure, which DFT may not use (4 atoms): 22 s on 4 vCPUs (AMD EPYC).", "r²SCAN+rVV10 single point, 4 runs (4 atoms): from 7 s (144 k-points, spin-polarised) to 13 s (405 k-points, spin-polarised, light settings) on 4 vCPUs, summing to 35 s.", "r²SCAN+rVV10 relaxation (4 atoms, 486 k-points, 4 steps): 14 s on 4 vCPUs (Intel Xeon).", "r²SCAN+rVV10 relaxation (4 atoms, 2,560 k-points, 5 steps): 7 s on 16 vCPUs (AMD EPYC).", "r²SCAN+rVV10 single point with band energies (4 atoms, 600 k-points, bands at 188 k-points): 7 s on 4 vCPUs (AMD EPYC).", "r²SCAN+rVV10 single point with density of states (4 atoms, 1,764 k-points): 18 s on 4 vCPUs (Intel Xeon).", "r²SCAN+rVV10+SOC single point with density of states (4 atoms, 1,764 k-points): 11 s on 16 vCPUs (AMD EPYC).", "Together these used 11 vCPU-minutes."]}}